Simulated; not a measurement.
{"step": "NH3* → NH2* + H*", "covered_by": "acac*, 5 in the cell, or 3.1 a nm²", "abbreviations": {"acac": "acetylacetonate, C5H7O2"}, "face": "Ir(111)", "about": "Part of a network of reactions for the thermal atomic layer deposition of Ir on itself. The slab was cut from the crystal at rev-vdW-DF2's lattice (a = 3.859 Å), and is 11.1 Å thick, with its lowest 67% of atoms held. In rev-vdW-DF2's tests of this slab with Cl, CO and an adatom, a finer k-mesh than the energies' moved an energy of adsorption by up to 0.02 eV (1.0%), a wider cell (where the site was the same) by 0.05 eV (2.3%), and more held layers by 0.06 eV (2.9%), where the percentages are of those energies' mean size.", "method": "Plane-wave PAW DFT in our DFT code. rev-vdW-DF2 made the structures and vibrations, from starts that learned potentials proposed, and r²SCAN+rVV10, optB88-vdW and RPBE are single points on those structures. optB88-vdW is close kin to rev-vdW-DF2, so their agreement shows little. RPBE has no dispersion, so it binds large fragments too weakly, to the slab and to each other. A star marks what is adsorbed. Energies are electronic, with no zero-point energy unless they say so. PET-MAD ran with D3 dispersion. The slab is Ir150, with its lowest 100 atoms held, in a cell of 1.61 nm² by 30 Å, with a dipole correction. Its k-mesh is 2×2 shifted for structures and 3×3 shifted for energies, which are extrapolated from a Gaussian smearing of 0.2 eV. Each energy had a search for lower electronic states. rev-vdW-DF2's also tested for a magnet, and the other methods have spin only where it found one. In a bond or a structure the slab's atoms are marked (s) and the layer's (l), and z is from the slab's highest atom under the layer alone. Atoms count as bonded within 1.22 times the sum of their covalent radii plus 0.1 Å, and hollows of different stacking aren't told apart. Wavenumbers are with the slab held still, so by the reduced mass the stretch of a bond to one of its atoms is too low, by up to about half where that atom is much the lighter. The layer is held still too, so the stretch of a heavy atom's bond to one of its light atoms can be several times too low. The layer's copies are spectators, and whatever the equation names is added to them. Every structure has that same count, which stay whole on the slab but are arranged anew, and its energy is taken against the layer alone, as its own search arranged it, which needn't be the lowest way. What is added can squeeze the spectators into the rest of a small cell, which can cost more than on a wide face at this coverage. Only a metal atom that is added, bare or in a complex, may bond to spectators, and not if one of its ligands is their like. Any other bond to one counts as another species, and so as another step. Whether such a layer would form, or last at a process's temperature, isn't tested here. Each reactant and product is at its lowest found, in a cell of its own with the whole layer.", "the_layer_alone_in_rev-vdW-DF2": {"copies_by_their_bonds": {"C to 1 Ir; O to 1 Ir (×2)": 3, "C to 1 Ir (×2); O to 1 Ir (×2)": 2}}, "search": "The learned potential PET-MAD began 18 scans and 40 guesses with the bonds half made, tried tops in 64 further arrangements of the spectators, and refined the lowest. DFT tried 3 of its lowest paths, and a lower one may exist. Moves between sites, of the spectators too, are taken to be faster than the step.", "known_errors": ["Against 15 barriers of small molecules on Ru, Rh, Ir and NiAl, derived from measurements (three are those of functionals that match molecular beams, one of them RPBE), the mean absolute error was 0.41 eV (46% of the mean size) in rev-vdW-DF2, 0.50 (55%) in r²SCAN+rVV10, 0.35 (39%) in optB88-vdW and 0.16 (18%) in RPBE. On average rev-vdW-DF2 put the 7 from the gas 0.56 eV (77%) too low, the 5 splittings on the surface 0.29 eV (31%) too low and the 3 recombinations 0.28 eV (22%) too high. In rev-vdW-DF2, 29 differences between them of over 0.2 eV (0.87 on average) were 58% off, and 86% had the right sign. So rev-vdW-DF2 missed our pass mark (0.2 eV and 25%, with differences under 50% off and 85% right in sign). RPBE met it. Trends between faces are barely tested. No measured case had a halogen, a precursor or a large ligand, or was on Mo or a silicide.", "That check is of clean faces. Among spectators only two values were checked, water's binding among O on Ru and CO's barrier to burning among O on Rh (with 0.44 of a layer, against the measured 0.5), and the mean absolute error was 0.18 eV (20% of the mean size) in rev-vdW-DF2, 0.33 (37%) in r²SCAN+rVV10, 0.18 (21%) in optB88-vdW and 0.27 (30%) in RPBE. These are too few for a pass.", "A lower arrangement may exist. A fragment that is no step's reactant has seldom had such a start.", "Of 161 random states and tops on covered faces, a search twice as long from another seed found one lower by over 0.1 eV for 29 (18%), by 1.12 eV at most, and only a higher one for 25. It found one for 1 of the 2 that had none.", "In 14 random cases with no spin in the narrower cells, VASP's r²SCAN+rVV10 gave the saddles' heights over their two ends within 0.008 eV of this program's on average (1.0% of their mean size), and 0.04 eV at worst."], "outcome": "The top is a saddle that was converged on DFT's forces, with a negative curvature along its mode. DFT relaxations from its two sides gave the structures before and after it. Those could stop at 0.05 eV/Å, so either may be a shelf and no true minimum.", "top_above_the_reactants_eV": {"covered": {"rev-vdW-DF2": 1.22, "r²SCAN+rVV10": 1.36, "optB88-vdW": 1.21, "RPBE": 1.43, "range": "0.22 eV, 17% of their mean size (0.15 eV without RPBE)"}, "clean": {"rev-vdW-DF2": 1.32, "r²SCAN+rVV10": 1.41, "optB88-vdW": 1.33, "RPBE": 1.38}}, "top_above_the_free_molecule_eV": {"covered": {"rev-vdW-DF2": 0.38, "r²SCAN+rVV10": 0.3, "optB88-vdW": 0.48, "RPBE": 1.47, "range": "1.17 eV, 178% of their mean size (0.18 eV without RPBE)", "signs": "agree"}, "clean": {"rev-vdW-DF2": 0.01, "r²SCAN+rVV10": -0.07, "optB88-vdW": 0.05, "RPBE": 0.64}}, "top_above_the_products_eV": {"covered": {"rev-vdW-DF2": 0.46, "r²SCAN+rVV10": 0.61, "optB88-vdW": 0.56, "RPBE": 0.59, "range": "0.15 eV, 27% of their mean size (0.15 eV without RPBE)"}, "clean": {"rev-vdW-DF2": 1.02, "r²SCAN+rVV10": 1.16, "optB88-vdW": 1.0, "RPBE": 0.94}}, "reaction_energy_eV": {"covered": {"rev-vdW-DF2": 0.76, "r²SCAN+rVV10": 0.76, "optB88-vdW": 0.65, "RPBE": 0.84, "range": "0.19 eV, 25% of their mean size (0.11 eV without RPBE)", "signs": "agree"}, "clean": {"rev-vdW-DF2": 0.3, "r²SCAN+rVV10": 0.25, "optB88-vdW": 0.33, "RPBE": 0.44}}, "rise_of_the_top_from_the_clean_face_eV": {"rev-vdW-DF2": 0.37, "r²SCAN+rVV10": 0.37, "optB88-vdW": 0.43, "RPBE": 0.83, "range": "0.46 eV, 92% of their mean size (0.06 eV without RPBE)", "signs": "agree"}, "rates": {"about": "By transition-state theory, at kT/h over the highest in free energy of the top and the two sides, with no tunnelling, diffusion or count of equivalent paths. Where two fragments meet, a constant is per site, and is to be multiplied by both coverages. The adsorbate's atoms vibrate harmonically on a rigid slab, with imaginary modes and those under 50 cm⁻¹ raised to that, which understates the entropy of what is loosely bound. They leave out the layer's own vibrations and the entropy of its arrangements.", "°C": [200, 300, 400], "forward": {"rev-vdW-DF2_zero_point_change_to_the_top_eV": -0.25, "rev-vdW-DF2_prefactor_over_the_top_at_300_°C_per_s": "9.1e+12", "log10_rate_constant_per_s": {"rev-vdW-DF2": [2.5, 4.4, 5.8], "r²SCAN+rVV10": [1.0, 3.2, 4.7], "optB88-vdW": [2.7, 4.5, 5.9], "RPBE": [0.3, 2.6, 4.2], "range": [2.4, 1.9, 1.7], "range_without_RPBE": [1.7, 1.3, 1.2]}}, "backward": {"rev-vdW-DF2_zero_point_change_to_the_top_eV": -0.09, "rev-vdW-DF2_prefactor_over_the_top_at_300_°C_per_s": "9.4e+12", "log10_rate_constant_per_s": {"rev-vdW-DF2": [9.0, 9.8, 10.3], "r²SCAN+rVV10": [7.4, 8.5, 9.2], "optB88-vdW": [7.9, 8.8, 9.5], "RPBE": [7.6, 8.6, 9.3], "range": [1.6, 1.3, 1.1], "range_without_RPBE": [1.6, 1.3, 1.1]}}, "from_the_gas": {"about": "Of an ideal gas that is trapped at every collision, and then either leaves or takes this step, on 15 sites a nm². It assumes a free way to where the path begins, which may be a ready hole in the layer, so the real chance may be orders of magnitude lower.", "collisions_per_site_and_s_at_10_Pa": [20000.0, 18000.0, 16000.0], "log10_chance_per_collision_if_the_way_in_is_free": {"rev-vdW-DF2": [-6.6, -6.0, -5.5], "r²SCAN+rVV10": [-5.7, -5.2, -4.9], "optB88-vdW": [-7.6, -6.9, -6.3], "RPBE": [-18.2, -15.6, -13.7], "range": [12.5, 10.4, 8.8], "range_without_RPBE": [1.9, 1.7, 1.4]}}}, "in_rev-vdW-DF2": {"apart": {"NH3*": "N to 1 Ir", "H*": "H to 1 Ir", "NH2*": "N to 2 Ir"}, "along_the_path": {"before": {"eV_against_the_top_on_the_structures_mesh": -1.22, "parting_N1–H4_Å": 1.02, "bonded": "N to 1 Ir"}, "top": {"eV_against_the_top_on_the_structures_mesh": 0.0, "parting_N1–H4_Å": 1.58, "bonded": "N to 1 Ir; H to 1 Ir"}, "after": {"eV_against_the_top_on_the_structures_mesh": -0.41, "parting_N1–H4_Å": 2.86, "bonded": "N to 1 Ir; H to 1 Ir"}}, "at_the_top": {"bonds_to_the_slab_Å": {"N1–Ir(s)": [2.06], "H4–Ir(s)": [1.73]}, "own_bonds_Å": {"N1–H2": 1.02, "N1–H3": 1.03}, "bader_charge_e": -0.1, "bader_charges_e": {"N1": -0.98, "H2": 0.34, "H3": 0.4, "H4": 0.14}, "work_function_eV": {"the_layer_alone": 3.4, "with_it": 3.21}, "wavenumbers_cm-1": "985i 239 287 429 481 732 753 838 1182 1426 3250 3438", "to_the_nearest_spectators_Å": ["H3–O(l) 1.92", "H3–H(l) 2.05", "H2–H(l) 2.08"], "structure_Å": "N1 0.00 0.00 1.89; H2 0.31 -0.90 2.26; H3 0.49 0.78 2.35; H4 -1.50 0.13 1.41; Ir(s) 0.37 0.19 -0.12; Ir(s) -2.35 0.26 -0.09; O(l) 1.22 2.49 1.88; H(l) 2.35 0.67 3.20; H(l) -0.15 -2.26 3.77"}}, "notes": ["Some of the clean face's values are from a cell of another width."], "run_times": ["a search for a fragment's layers with the learned potential PET-MAD (276 atoms): 7,503 s on 16 vCPUs (AMD EPYC).", "anneals by molecular dynamics, and relaxations with a learned potential, and not DFT (220 atoms): 168 s on one shared H100.", "relaxations with a learned potential, and not DFT (220 atoms): 5 s on one shared H100.", "rev-vdW-DF2 relaxation of a slab in our DFT code, 5 runs (220 atoms): 433 to 1,259 s each on 16 vCPUs (AMD EPYC).", "a run of our DFT code that needed more memory (220 atoms): 724 s on 32 vCPUs (AMD EPYC).", "rev-vdW-DF2 single point on a slab in our DFT code, with a search for lower electronic states (220 atoms): 925 s on 60 vCPUs (Intel Xeon).", "a search for a fragment's poses with the learned potential PET-MAD (154 atoms): 183 s on 16 vCPUs (AMD EPYC).", "a search for a step's saddles with the learned potential PET-MAD, 2 runs (154 to 224 atoms): 2,668 to 5,908 s each on 16 vCPUs (Intel Xeon).", "a search for a fragment's poses among spectators with the learned potential PET-MAD (224 atoms): 1,528 s on 16 vCPUs (Intel Xeon).", "rev-vdW-DF2 search for a saddle and its ends in our DFT code, with the learned potential PET-MAD choosing the steps (224 atoms): 3,365 s on 16 vCPUs (AMD EPYC).", "rev-vdW-DF2 single point on a slab in our DFT code, with a search for lower electronic states, 3 runs (220 to 224 atoms): 777 to 3,268 s each on 32 vCPUs (AMD EPYC, Intel Xeon).", "r²SCAN+rVV10 single point on a slab in our DFT code, with a search for lower electronic states, 3 runs (220 to 224 atoms): 532 to 1,715 s each on 32 vCPUs (AMD EPYC, Intel Xeon).", "optB88-vdW single point on a slab in our DFT code, with a search for lower electronic states, 3 runs (220 to 224 atoms): 169 to 197 s each on 32 vCPUs (AMD EPYC, Intel Xeon).", "RPBE single point on a slab in our DFT code, with a search for lower electronic states, 3 runs (220 to 224 atoms): 121 to 1,125 s each on 32 vCPUs (AMD EPYC, Intel Xeon).", "rev-vdW-DF2 single point on a slab in our DFT code, with a search for lower electronic states, 2 runs (220 atoms): 176 to 465 s each on 16 vCPUs (AMD EPYC, Intel Xeon).", "rev-vdW-DF2 force constants of an adsorbate by finite differences in our DFT code (224 atoms): 1,537 s on 16 vCPUs (Intel Xeon)."]}